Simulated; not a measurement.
{"formula": "Fe2IrPt", "space_group": "I4/mmm", "property": "orbital make-up of the electronic states", "method": {"name": "r²SCAN, with Löwdin's projections of the states", "program": "our DFT code", "known_error": "In our tests on 61 crystals, our DFT code and VASP agreed within 0.05 eV on a centre and 1 point on a share nine times in ten, but another choice of orbitals often changes a share by 10 to 60% of itself, and typically moves a centre by 0.1 eV, or by 0.3 for an early metal's d and 0.7 for a metal's p."}, "notes": ["Our DFT code projects the states on free atoms' orbitals, made orthogonal by Löwdin's method, and our own script averages over energy, so counts and shares are approximate.", "A shell's centre is the mean energy of the middle 80% of its filled states, over all its element's atoms, and its marks are the means around their 10% and 90% points. Its count includes its share of the bonds, so a formally empty shell has one too.", "Energies are from the Fermi level, and states are counted down to −12 eV. A shell may have gaps between its marks, so its centre is a mean and needn't be a level. Weight in a distant band can pull a mark far out, and the centre too.", "Densities of states are of both spins, and are converged to about 5%, except beside narrow peaks and in dips. Those at the Fermi level are averaged over about 0.1 eV, so beside a steep edge they take in its tail.", "The rest of the states lies in shells that aren't named, such as most elements' outer s, or in no orbital, as between the atoms. Most metals' empty p shells aren't projected on, so their neighbours' counts and shares take in part of that weight.", "These states are calculated without spin–orbit coupling, which would split Ir 5d and Pt 5d.", "The remaining notes are on the crystal's structure and ground state.", "r²SCAN puts the magnetic metals Cr, Fe and Co too low in energy beside many of their compounds, so one that has been made can seem unstable, most of all where that element is among its competing phases.", "r²SCAN can give a metal moments that are too large, or that the real one lacks, and can choose the wrong order."], "values": {"filled_shells": {"Fe 3d": {"electrons_per_atom": 6.5, "centre_eV": -3.79, "lower_mark_eV": -5.9, "upper_mark_eV": -1.2}, "Ir 5d": {"electrons_per_atom": 8.1, "centre_eV": -3.26, "lower_mark_eV": -6.0, "upper_mark_eV": -1.1}, "Pt 5d": {"electrons_per_atom": 9.0, "centre_eV": -4.21, "lower_mark_eV": -6.3, "upper_mark_eV": -1.6}}, "states_at_the_fermi_level_per_eV_per_atom": 0.51, "mean_states_per_eV_per_atom_in_ranges_from_the_fermi_level": {"−1.5 to 0 eV": 0.73, "−0.3 to 0 eV": 0.48, "0 to 0.3 eV": 0.48, "0 to 1.5 eV": 1.23}, "shares_at_the_fermi_level_percent": {"Fe 3d": 53, "Ir 5d": 21, "Pt 5d": 11, "the rest": 15}, "states_at_the_fermi_level_per_eV_per_atom_of_its_element": {"Fe 3d": 0.54, "Ir 5d": 0.43, "Pt 5d": 0.23}}, "structure": {"cell": {"a": 3.94, "c": 7.006}, "sites": [["Fe", "4d", 0, 0.5, 0.25], ["Ir", "2a", 0, 0, 0], ["Pt", "2b", 0, 0, 0.5]], "relaxed_in": "r²SCAN", "starting_structure": "a calculated one from the Alexandria database"}, "ground_state": {"method": "r²SCAN", "program": "our DFT code", "energy_above_hull_meV_per_atom": 5, "magnetic_order": "antiferromagnetic"}, "notes_on_the_results": {"notes": ["Within 1.5 eV of the Fermi level the density of states, per eV and atom and averaged over about 0.1 eV, is highest (2.47) at +1.25 eV. It stays above half of that from +0.68 to +1.43 eV. Within 1.5 eV of the Fermi level it is lowest (0.37) at +0.40 eV."]}, "run_times": {"this_property": ["Our DFT code, r²SCAN single point with density of states (4 atoms, 10×10×10 k-mesh, 19×19×19 k-mesh for the density of states, spin-polarised): 27 s on 16 vCPUs (AMD EPYC)."]}}